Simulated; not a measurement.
{"formula": "Ca2MgSbAs", "space_group": "Cmc2_1", "property": "band gap", "method": {"name": "HSE06, without phonons or spin–orbit coupling, but for the values that name the coupling", "program": "dft", "known_error": "In our tests on 150 semiconductors to which it gave 1 to 4 eV, HSE06 missed the measured gap by 0.3 eV on average, and was up to about 1 eV too narrow in ionic ones."}, "notes": ["The change that spin–orbit coupling makes to the gap is from HSE06 made self-consistent with it.", "In our tests on 16 gaps under 4 eV, HSE06 with the coupling was 0.2 eV narrower than measured on average, and it can be 1 eV narrower in an ionic crystal.", "Coordinates of k are in the reciprocal axes of the conventional cell."], "structure": {"cell": {"a": 4.403, "b": 16.458, "c": 7.62}, "sites": [["Ca", "4a", 0, 0.0389, 0], ["Ca", "4a", 0, 0.2107, 0.368], ["Mg", "4a", 0, 0.4003, 0.1655], ["Sb", "4a", 0, 0.4319, 0.7937], ["As", "4a", 0, 0.1758, 0.7544]], "relaxed_in": "r²SCAN+rVV10", "starting_structure": "a calculated one from the Open Quantum Materials Database"}, "values": {"band_gap_eV": 1.64, "gap_type": "indirect", "valence_top_at": "Γ", "conduction_bottom_at": "zone-boundary point k = (0, 1, 0)", "least_direct_gap_eV": 1.78, "least_direct_gap_at": "zone-boundary point k = (0, 1, 0)", "band_gap_with_spin_orbit_eV": 1.5, "least_direct_gap_with_spin_orbit_eV": 1.65}, "ground_state": {"method": "r²SCAN+rVV10", "program": "dft", "energy_above_hull_meV_per_atom": 11, "band_gap_eV": 1.37, "band_gap_with_spin_orbit_eV": 1.25, "magnetic_order": "none"}, "run_times": {"this_property": ["HSE06 single point with band energies, 2 runs (10 atoms, bands at 1 k-point): 28 s (36 k-points) and 43 s (48 k-points) on 16 vCPUs (AMD EPYC).", "HSE06+SOC single point with band energies (10 atoms, 36 k-points, bands at 1 k-point): 2.2 min on 32 vCPUs (AMD EPYC).", "Together these used 90 vCPU-minutes."]}}